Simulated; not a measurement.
{"formula": "Pd2AuTe3", "space_group": "P-3m1", "property": "Bader charges", "method": {"name": "r²SCAN, with Bader's analysis of the density", "program": "our DFT code", "known_error": "In our tests on over 100 crystals, our DFT code's and VASP's mean charges of an element differed by 0.01 e in the median, and by about 0.3 e at most, in perchlorates, where our DFT code's match a calculation with all the electrons."}, "notes": ["A Bader charge is not an oxidation state: in a salt it's usually smaller, and in an alloy it also counts how the atoms share the space.", "Our own script averages the atoms' charges, and gives any maximum of the density on a bond between two like atoms of a non-metal or metalloid to those atoms.", "Electrons between the atoms, as in an electride, count as an atom's unless the density has a maximum there.", "The values leave out spin–orbit coupling."], "structure": {"cell": {"a": 7.99, "c": 5.128}, "sites": [["Pd", "1a", 0, 0, 0], ["Pd", "3e", 0.5, 0, 0], ["Au", "2d", "1/3", "2/3", 0.335], ["Te", "6i", 0.1762, 0.8238, 0.7413]], "relaxed_in": "r²SCAN", "starting_structure": "a calculated one from the Alexandria database"}, "values": {"mean_charges_e": {"Pd": -0.14, "Au": -0.13, "Te": 0.14}, "mean_basin_volumes_Å3": {"Pd": 18.5, "Au": 24.1, "Te": 26.9}}, "ground_state": {"method": "r²SCAN", "program": "our DFT code", "energy_above_hull_meV_per_atom": 66, "magnetic_order": "none"}, "run_times": {"this_property": ["Our DFT code, r²SCAN single point with Bader charges (12 atoms, 480 k-points): 20 s on 16 vCPUs (Intel Xeon)."]}}